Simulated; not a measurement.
{"formula": "Li4Y3ScTe8", "space_group": "R-3m", "property": "orbital make-up of the electronic states", "method": {"name": "r²SCAN+rVV10, with Löwdin's projections of the states", "program": "our DFT code", "known_error": "In our tests on 61 crystals, our DFT code and VASP agreed within 0.05 eV on a centre and 1 point on a share nine times in ten, but another choice of orbitals often changes a share by 10 to 60% of itself, and typically moves a centre by 0.1 eV, or by 0.3 for an early metal's d and 0.7 for a metal's p."}, "notes": ["Our DFT code projects the states on free atoms' orbitals, made orthogonal by Löwdin's method, and our own script averages over energy, so counts and shares are approximate.", "A shell's centre is the mean energy of the middle 80% of its filled states, over all its element's atoms, and its marks are the means around their 10% and 90% points. Its count includes its share of the bonds, so a formally empty shell has one too.", "Energies are from the valence-band top, and states are counted down to −17 eV. A shell may have gaps between its marks, so its centre is a mean and needn't be a level. Weight in a distant band can pull a mark far out, and the centre too.", "The shares of the highest filled and the lowest empty state are means over any states that are degenerate with them. Those within 0.3 eV can differ, since a flatter band nearby can outweigh that state.", "The rest of the states lies in shells that aren't named, such as most elements' outer s, or in no orbital, as between the atoms. Most metals' empty p shells aren't projected on, so their neighbours' counts and shares take in part of that weight.", "The d shells of Y and Sc are wide enough to take in part of the neighbours' states, so their weight in the filled states can be too high.", "These states are calculated without spin–orbit coupling, which would split Te 5p.", "The remaining notes are on the crystal's structure and ground state.", "Without spin–orbit coupling, a narrow gap in r²SCAN+rVV10 of a compound of Sb, Te, Hg or Tl can be too wide as well as too narrow.", "With spin–orbit coupling a gap in r²SCAN+rVV10 is usually too narrow, so it needn't be nearer the real one than the gap without."], "values": {"filled_shells": {"Y 4d": {"electrons_per_atom": 1.9, "centre_eV": null, "lower_mark_eV": null, "upper_mark_eV": -1.2}, "Sc 3d": {"electrons_per_atom": 1.6, "centre_eV": -2.08, "lower_mark_eV": null, "upper_mark_eV": -1.1}, "Te 5s": {"electrons_per_atom": 1.7, "centre_eV": -10.48, "lower_mark_eV": -10.9, "upper_mark_eV": -9.5}, "Te 5p": {"electrons_per_atom": 4.8, "centre_eV": -2.07, "lower_mark_eV": -3.5, "upper_mark_eV": -0.8}}, "shares_within_0.3_eV_of_the_valence_band_top_percent": {"Te 5p": 95, "Y 4d": 3, "Sc 3d": 1, "the rest": 2}, "shares_within_0.3_eV_of_the_conduction_band_bottom_percent": {"Y 4d": 46, "Sc 3d": 38, "Te 5p": 8, "the rest": 8}, "shares_of_the_highest_filled_state_percent": {"Te 5p": 98, "the rest": 2}, "shares_of_the_lowest_empty_state_percent": {"Y 4d": 53, "Sc 3d": 32, "Te 5p": 7, "Te 5s": 1, "the rest": 7}}, "structure": {"cell": {"a": 8.568, "c": 20.997}, "sites": [["Li", "3a", 0, 0, 0], ["Li", "9e", 0.5, 0, 0], ["Y", "9d", 0.5, 0, 0.5], ["Sc", "3b", 0, 0, 0.5], ["Te", "6c", 0, 0, 0.2524], ["Te", "18h", 0.1616, 0.8384, 0.5835]], "relaxed_in": "r²SCAN+rVV10", "starting_structure": "a calculated one from the Alexandria database"}, "ground_state": {"method": "r²SCAN+rVV10", "program": "our DFT code", "energy_above_hull_meV_per_atom": 10, "magnetic_order": "none"}, "notes_on_the_results": {"notes": ["Part of Y 4d lies far down, among the s bands, which pull its lower mark down to −9.0 eV, and can pull its centre too, which comes out at −2.73 eV, so neither is given as a value.", "Part of Sc 3d lies far down, among the s bands, which pull its lower mark down to −6.3 eV, so that isn't given as a value."]}, "run_times": {"this_property": ["Our DFT code, r²SCAN+rVV10 single point with density of states (16 atoms, 4×4×4 k-mesh, 8×8×8 k-mesh for the density of states): 17 s on 16 vCPUs (AMD EPYC)."]}}